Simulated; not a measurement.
{"step": "SiH2Cl* → SiH2* + Cl*", "face": "tetragonal MoSi₂(110)", "about": "Part of a network of reactions for the thermal atomic layer deposition of MoSi2 on itself. The slab was cut from the crystal at rev-vdW-DF2's lattice (a = 3.215, c = 7.867 Å), and is 6.8 Å thick, with its lowest 50% of atoms held and Mo and Si outermost. In rev-vdW-DF2 its surface energy is 8% above that of the lowest face that was tried, (112), at chemical potentials midway between those of the film's equilibria with its two neighbouring solids. In rev-vdW-DF2's tests of this slab with Cl, CO and an adatom, a finer k-mesh than the energies' moved an energy of adsorption by up to 0.005 eV (0.2%), a wider cell (where the site was the same) by 0.007 eV (0.3%), and more held layers by 0.04 eV (2.1%), where the percentages are of those energies' mean size. The film is taken to be this form of the crystal, though it may grow in another, or be amorphous.", "method": "Plane-wave PAW DFT in our DFT code. rev-vdW-DF2 made the structures and vibrations, from starts that learned potentials proposed, and r²SCAN+rVV10, optB88-vdW and RPBE are single points on those structures. optB88-vdW is close kin to rev-vdW-DF2, so their agreement shows little, and RPBE has no dispersion, so it binds large fragments too weakly. A star marks what is adsorbed. Each fragment is alone in its cell on a clean face, where a film that grows is crowded and rough. Energies are electronic, with no zero-point energy unless they say so. The slab is Mo28Si56, with its lowest 42 atoms held, in a cell of 1.25 nm² by 22.5 Å, with a dipole correction. Its k-mesh is 2×2 shifted for structures and 3×3 for energies, which are extrapolated from a Gaussian smearing of 0.2 eV. Each energy had a search for lower electronic states. rev-vdW-DF2's also tested for a magnet, and the other methods have spin only where it found one. Wavenumbers are with the slab held still, so by the reduced mass the stretch of a bond to one of its atoms is too low, by up to about half where that atom is much the lighter. Reactants and products are each at their lowest found, and apart, from runs that aren't among those timed here. Atoms count as bonded within 1.22 times the sum of their covalent radii plus 0.1 Å, and hollows of different stacking aren't told apart.", "search": "The learned potential PET-MAD began 18 scans and 40 guesses with the bonds half made, and refined the lowest, which it also tried at 24 other places. Another learned potential climbed from 32 copies of the lowest tops. DFT tried 4 of the lowest paths, and a lower one may exist. Moves between sites and conformers are taken to be faster than the step. One calculator jumped between all these structures, which is the likely cause of any warning on its trajectory's energy.", "known_errors": ["Against 15 barriers of small molecules on Ru, Rh, Ir and NiAl, derived from measurements (three are those of functionals that match molecular beams, one of them RPBE), the mean absolute error was 0.41 eV (46% of the mean size) in rev-vdW-DF2, 0.50 (55%) in r²SCAN+rVV10, 0.35 (39%) in optB88-vdW and 0.16 (18%) in RPBE. On average rev-vdW-DF2 put the 7 from the gas 0.56 eV (77%) too low, the 5 splittings on the surface 0.29 eV (31%) too low and the 3 recombinations 0.28 eV (22%) too high. In rev-vdW-DF2, 29 differences between them of over 0.2 eV (0.87 on average) were 58% off, and 86% had the right sign. So rev-vdW-DF2 missed our pass mark (0.2 eV and 25%, with differences under 50% off and 85% right in sign). RPBE met it. Trends between faces are barely tested. No measured case had a halogen, a precursor or a large ligand, or was on Mo or a silicide.", "A random 162 steps were searched again on PET-MAD alone, about three times as hard and from another seed. In rev-vdW-DF2 its top was over 0.1 eV lower (about 14% of a typical barrier) in 24, and that much higher in 11. Only 10 of the lower ones were converged saddles that lead to the products, and those were at most 0.5 eV lower.", "As a test of the program alone, VASP made r²SCAN+rVV10 single points on the same structures for 1099 steps of smaller fragments without spin. Its barriers differed from our DFT code's by a mean 0.004 eV (0.6% of their mean size), and by at most 0.03."], "outcome": "The top is a saddle that was converged on DFT's forces, with a negative curvature along its mode. DFT relaxations from its two sides gave the structures before and after it. Those could stop at 0.05 eV/Å, so either may be a shelf and no true minimum.", "top_above_the_reactants_eV": {"rev-vdW-DF2": 0.07, "r²SCAN+rVV10": 0.07, "optB88-vdW": 0.11, "RPBE": 0.18, "range": "0.11 eV, 102% of their mean size (0.04 eV without RPBE)"}, "reaction_energy_eV": {"rev-vdW-DF2": -0.52, "r²SCAN+rVV10": -0.58, "optB88-vdW": -0.5, "RPBE": -0.38, "range": "0.20 eV, 40% of their mean size (0.08 eV without RPBE)", "signs": "agree"}, "rates": {"about": "By transition-state theory, at kT/h over the highest in free energy of the top and the two sides, with no tunnelling, diffusion or count of equivalent paths. Where two fragments meet, a constant is per site, and is to be multiplied by both coverages. The adsorbate's atoms vibrate harmonically on a rigid slab, with imaginary modes and those under 50 cm⁻¹ raised to that, which understates the entropy of what is loosely bound.", "°C": [200, 300, 400], "forward": {"rev-vdW-DF2_zero_point_change_to_the_top_eV": -0.02, "rev-vdW-DF2_prefactor_over_the_top_at_300_°C_per_s": "2.0e+12", "log10_rate_constant_per_s": {"rev-vdW-DF2": [11.7, 11.8, 11.9], "r²SCAN+rVV10": [11.8, 11.9, 12.0], "optB88-vdW": [11.4, 11.6, 11.7], "RPBE": [10.6, 10.9, 11.1], "range": [1.2, 1.0, 0.9], "range_without_RPBE": [0.4, 0.3, 0.3]}}, "backward": {"rev-vdW-DF2_zero_point_change_to_the_top_eV": 0.02, "rev-vdW-DF2_prefactor_over_the_top_at_300_°C_per_s": "3.0e+12", "log10_rate_constant_per_s": {"rev-vdW-DF2": [6.0, 7.1, 7.9], "r²SCAN+rVV10": [5.3, 6.6, 7.4], "optB88-vdW": [5.8, 7.0, 7.8], "RPBE": [6.3, 7.4, 8.2], "range": [1.0, 0.8, 0.8], "range_without_RPBE": [0.7, 0.5, 0.5]}}}, "in_rev-vdW-DF2": {"apart": {"SiH2Cl*": "Si to 1 Mo and 2 Si; H to 1 Mo", "Cl*": "Cl to 1 Mo", "SiH2*": "Si to 1 Mo and 2 Si; H to 1 Mo"}, "along_the_path": {"before": {"eV_against_the_top_on_the_structures_mesh": -0.08, "parting_Si1–Cl4_Å": 2.11, "bonded": "Si to 1 Mo and 2 Si; H to 1 Mo"}, "top": {"eV_against_the_top_on_the_structures_mesh": 0.0, "parting_Si1–Cl4_Å": 2.25, "bonded": "Si to 1 Mo and 2 Si; H to 1 Mo"}, "after": {"eV_against_the_top_on_the_structures_mesh": -0.54, "parting_Si1–Cl4_Å": 3.85, "bonded": "Si to 1 Mo and 2 Si; H to 1 Mo; Cl to 1 Mo"}}, "at_the_top": {"bonds_to_the_slab_Å": {"Si1–Si(s)": [2.33, 2.57], "Si1–Mo(s)": [2.58], "H3–Mo(s)": [1.86]}, "own_bonds_Å": {"Si1–H2": 1.49, "Si1–H3": 1.72, "Si1–Cl4": 2.25}, "bader_charge_e": -0.43, "bader_charges_e": {"Si1": 1.39, "H2": -0.61, "H3": -0.51, "Cl4": -0.7}, "work_function_eV": {"clean": 4.45, "with_it": 4.72}, "d_band_centre_of_the_bonded_atoms_when_clean_eV": -0.11, "largest_move_of_a_slab_atom_Å": 0.22, "wavenumbers_cm-1": "29i 62 130 165 301 329 469 574 707 1020 1446 2147", "structure_Å": "Si1 0.00 0.00 1.84; H2 0.71 -0.48 3.06; H3 0.52 1.63 1.81; Cl4 -2.04 0.28 2.75; Si(s) 1.59 -0.86 0.01; Si(s) -1.13 -0.41 -0.15; Mo(s) 0.65 1.64 -0.04"}}, "run_times": ["a search for a fragment's poses with the learned potential PET-MAD (88 atoms): 123 s on 16 vCPUs (Intel Xeon).", "a search for a step's saddles with the learned potential PET-MAD (88 atoms): 493 s on 16 vCPUs (AMD EPYC).", "rev-vdW-DF2 search for a saddle and its ends in our DFT code, with the learned potential PET-MAD choosing the steps, 2 runs (88 atoms): 460 to 1,540 s each on 16 vCPUs (AMD EPYC, Intel Xeon).", "rev-vdW-DF2 relaxation of a slab in our DFT code (84 atoms): 23 s on 16 vCPUs (AMD EPYC).", "rev-vdW-DF2 single point on a slab in our DFT code, with a search for lower electronic states, 3 runs (84 to 88 atoms): 35 to 393 s each on 16 vCPUs (AMD EPYC, Intel Xeon).", "r²SCAN+rVV10 single point on a slab in our DFT code, with a search for lower electronic states, 2 runs (84 to 88 atoms): 109 to 251 s each on 16 vCPUs (AMD EPYC, Intel Xeon).", "optB88-vdW single point on a slab in our DFT code, with a search for lower electronic states, 2 runs (84 to 88 atoms): 50 to 63 s each on 16 vCPUs (Intel Xeon).", "RPBE single point on a slab in our DFT code, with a search for lower electronic states, 2 runs (84 to 88 atoms): 42 to 101 s each on 16 vCPUs (Intel Xeon).", "searches for saddles and their ends with a learned potential, and not DFT (88 atoms): 17 s on one shared H100.", "rev-vdW-DF2 force constants of an adsorbate by finite differences in our DFT code (88 atoms): 624 s on 16 vCPUs (Intel Xeon)."]}